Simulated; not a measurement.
{"formula": "CeIrAl", "space_group": "Pnma", "property": "vacancy", "of": {"defect": "Ce vacancy", "charge": 0}, "method": {"name": "r²SCAN supercell, relaxed in a fixed cell", "program": "dft", "known_error": "In 25 pure metals the vacancy's energy was 0.3 eV from the measured one on average and up to 1.1 eV off; no alloy or metallic compound was checked, and of magnetic compounds only two oxides, whose O vacancies were 0.3 and 0.9 eV too high."}, "notes": ["The values leave out spin–orbit coupling.", "The remaining notes are on the crystal's structure and ground state.", "r²SCAN leaves the 4f electron of trivalent Ce at the Fermi level, which can make an insulator a metal. A partly filled 4f shell has several states in r²SCAN, and a calculation can end in one that is up to 0.1 eV per atom above the lowest."], "caution": "Some of these results are doubtful; see the notes after them.", "structure": {"cell": {"a": 6.883, "b": 4.33, "c": 7.929}, "sites": [["Ce", "4c", 0.0379, 0.25, 0.1805], ["Ir", "4c", 0.2624, 0.25, 0.8818], ["Al", "4c", 0.1329, 0.25, 0.5607]], "relaxed_in": "r²SCAN", "starting_structure": "a calculated one from the Materials Project"}, "values": {"formation_energy_with_its_atom_put_in_its_element_eV": null, "element_as": null, "change_of_net_moment_muB": null}, "ground_state": {"method": "r²SCAN", "program": "dft", "energy_above_hull_meV_per_atom": 0, "magnetic_order": "antiferromagnetic", "kind_of_order_is_decided_in_this_method": false}, "notes_on_the_results": {"notes": ["Those differ slightly, which adds to the error of any difference between the runs, and can by itself fail a check.", "Its energy isn't settled. It changes the moments of atoms over 5.2 Å away by up to 0.5 μB, so the supercell has left the crystal's magnetic state. In a supercell of 72 atoms that repeats every 10.5 Å, the calculation gave 3.30 eV for the vacancy on Ce, against fcc Ce (space group Fm-3m). The cell's net moment changed by 0.80 μB. A lone vacancy's energy in this crystal may be very different, so nothing here counts as a value. A learned potential (PET-OMat) gave DFT its first guess.", "The remaining notes are on the crystal's structure and ground state.", "The magnetic order is undecided, since the lowest states are too close to rank with confidence. DFT often gives a metal weak moments that the real one lacks, so this one's may not be real.", "In its magnetic order, a distortion shifts atoms by up to 0.03 Å, which is averaged out in the structure that is given."]}, "run_times": {"this_property": ["The learned potential PET-OMat, relaxations of a supercell with a vacancy (71 atoms, 2 defect positions): 28 s on 16 vCPUs (Intel Xeon).", "r²SCAN relaxation in a fixed cell, 3 runs (16 k-points, spin-polarised, 5 steps): from 2.6 min (71 atoms) to 7.5 min (72 atoms) on 16 vCPUs, summing to 15 min.", "r²SCAN single point (24 atoms, 324 k-points, spin-polarised): 6.2 min on 16 vCPUs (AMD EPYC).", "r²SCAN single point (24 atoms, 48 k-points, spin-polarised): 3.2 min on 4 vCPUs (Intel Xeon 6975P-C).", "r²SCAN single point, 5 runs (spin-polarised): from 1.7 min (71 atoms, 16 k-points) to 80 min (71 atoms, 108 k-points) on 16 vCPUs, summing to 2.0 h.", "Together these used 39 vCPU-hours.", "Its runs, timed or not, include those on the perfect crystal, but not any shared ones behind its element's energy."]}}